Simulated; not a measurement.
{"title": "an adsorbed ReF₂ taking F from the terrace, and leaving as ReF₃, on Re(0001) with 4 F on the cell's terrace", "sort": "a metal adatom's uptake of a ligand, and its desorption", "process": "chemical etching, by neutral molecules or atoms in a vacuum, with no ions, light or solvent", "equation": "*ReF₂ + *F → ReF₃(g)", "notation": "A star marks an atom or group that is bound to the metal, and (g) one molecule in the gas. The adatom is written with every ligand that touches it, whether or not that also touches the terrace.", "surface": "Re(0001), with one Re adatom as *ReF₂, and 4 further F on the terrace in each cell (3.8 per nm²). A learned potential relaxed 240 arrangements, and DFT 3 of the lowest that have just those ligands on the adatom, a further F near it and a whole terrace. The lowest that kept those ligands and the terrace in DFT began the search for paths. But the energies count from a form that r²SCAN+rVV10 puts about 0.06 eV lower. It came from a later check, which compared the minima that DFT had already met with any new ones that a learned potential proposed and DFT relaxed, with the further F at any distance. Another may be lower still.", "series": [{"series": "A metal's adatom takes a ligand from the terrace and desorbs (the element that it takes: F; the atoms of that element that it already has: 2; its other ligands, which are O atoms: 0; the atoms of that element on the cell's terrace: 4)", "what_changes": "the metal and its face", "here": "Re on Re(0001)"}, {"series": "A metal's adatom takes a ligand from the terrace and desorbs (the metal and its face: Re on Re(0001); the atoms of that element that it already has: 2; its other ligands, which are O atoms: 0; the atoms of that element on the cell's terrace: 4)", "what_changes": "the element that it takes", "here": "F"}, {"series": "A metal's adatom takes a ligand from the terrace and desorbs (the metal and its face: Re on Re(0001); the element that it takes: F; its other ligands, which are O atoms: 0; the atoms of that element on the cell's terrace: 4)", "what_changes": "the atoms of that element that it already has", "here": 2}, {"series": "A metal's adatom takes a ligand from the terrace and desorbs (the metal and its face: Re on Re(0001); the element that it takes: F; the atoms of that element that it already has: 2; its other ligands, which are O atoms: 0)", "what_changes": "the atoms of that element on the cell's terrace", "here": 4}], "method": {"slab": "The slab was cut from the bulk crystal, with 4 atomic layers. The lowest 2 are held at the bulk's places. For this record DFT relaxed all but the 32 held atoms of the slab's 71 (Re₆₅F₆), in a periodic cell of 11.01 by 11.01 Å at 120° (1.05 nm²) that is 22.5 Å high.", "dft": "Plane-wave PAW DFT, with a cutoff of 570 eV (around which the plane waves fade out), a 3×3 mesh of k-points centred on Γ, Gaussian smearing of 0.2 eV and a dipole correction. Each gas is one molecule in a box, at the same cutoff. Structures were converged on r²SCAN+rVV10's own forces, to 0.03 eV/Å unless a doubt says otherwise, by our optimiser, in which a learned potential only chooses the next point. Each energy is then a single point with a search for lower electronic states, magnetic ones included. The values in rev-vdW-DF2 and RPBE are such single points on r²SCAN+rVV10's structures, and not those methods' own minima or saddles. RPBE has no dispersion term, so can put a state that dispersion binds, as it does a large adsorbed molecule, far too high.", "search": "Paths were searched with the potential PET-MAD (PET-MAD-S 1.6, learned from r²SCAN without spin), with D3(BJ) added. From 4 choices of reacting atoms it relaxed 394 poses with the bonds half made, tried to climb from 31 of them to saddles, and drove the bonds from 40 other starts, and found 41 paths, repeats included. The choices were of these sorts: with F pulled along the terrace; with F pulled off the terrace. 5 of the lowest paths were then tried in DFT. The record gives the lowest, preferring those without side reactions. Each saddle has a negative curvature in DFT, and was followed down on both sides. A lower path, or another reaction altogether, may exist. Beside those counts, a second search from 58 new starts, with another learned potential, offered DFT three further paths. The path leaves out a move of over 1 Å on the terrace. So a learned potential tried 360 hops, turns and uptakes, in search of a whole route, with any minima that the terrace's symmetry or an exchange of like atoms relates taken as one. DFT sized 3 routes, by a few steps of relaxation at new minima, and across the proposed modes of new saddles.", "zero_point_terms": "They are harmonic, from the vibrations of 9 atoms at and around the reacting bonds, with all the others held.", "warnings": "The optimiser's points go through the program's interface for dynamics, which can warn of a trajectory's energy whenever the search jumps to an unrelated structure. A real change of electronic state at a given structure shows against its single point, and is then listed as a doubt."}, "known_errors": ["This sort of step hasn't been checked against measurements. In a related check of 14 measured bonds of H, O, Cl and I atoms to metals, r²SCAN+rVV10 overbound by a mean 12% (28% in the four with a halogen), where RPBE erred by 5%.", "In 25 such steps whose site and path were searched again, from other seeds and harder, the barrier moved by a mean 0.09 eV (16%). It fell by 0.1 to 0.2 eV in four, and rose by 0.1 to 0.5 eV in six. ", "Energies are electronic ones, extrapolated to no smearing, with no zero-point, thermal or entropy terms and no spin–orbit coupling. They hold for this slab and coverage, and the slab's size wasn't varied for this case.", "The adatom stands for one that a step edge, an ion or earlier etching has supplied, and the cost of making it isn't included. Real metals often etch through a thicker reacted layer, or as dimers and trimers, which weren't calculated."], "doubts": ["The leaving molecule has an open shell, for which semilocal DFT without spin–orbit coupling is less sure. That bears only on the energies to the gas.", "Some of these results are doubtful; see the notes after them."], "reacting_bonds": {"mechanism_searched": "The adatom binds one more F, which may also stay bound to the terrace. The path ends at the adsorbed ReF₃, if that has a minimum, and the desorption is then given only as an energy.", "bonds_to_form": ["Re65–F68"], "bonds_free_to_break_or_stay": ["Re61–F68", "Re64–F68"]}, "outcome": "Three saddles were found on the path. The step's largest rise is from the surface before the step to the products apart. The barrier counts from before a move of 2.7 Å to the path's start, whose own saddle wasn't located. At the path's end the new ligand is on 1 terrace atom.", "values": [{"quantity": "barrier", "definition": "The energy of saddle 3 less that of the surface before the step. It's the path's largest rise from a minimum to a later saddle. The path itself starts 0.06 eV above the latter, and no saddle between those two was converged.", "eV": {"r²SCAN+rVV10": 0.76, "rev-vdW-DF2": 0.62, "RPBE": 0.51}, "agreement": "The slab's 2 methods with dispersion span 0.14 eV, or 18% of r²SCAN+rVV10's value.", "zero_point_term_to_add_eV": {"r²SCAN+rVV10": -0.01}}, {"quantity": "reverse barrier", "definition": "The energy of saddle 3 less that of the path's end. It's the largest such rise on the way back from the path's end, from a minimum that has the new bond, and before any clearly lower one that lacks it.", "eV": {"r²SCAN+rVV10": 0.57, "rev-vdW-DF2": 0.51, "RPBE": 0.42}, "agreement": "The slab's 2 methods with dispersion span 0.06 eV, or 11% of r²SCAN+rVV10's value.", "zero_point_term_to_add_eV": {"r²SCAN+rVV10": -0.02}}, {"quantity": "largest rise", "definition": "Each method's own largest rise from one state to a later one, between the reactants and the products, among the states that it calculated. In r²SCAN+rVV10 it's from the surface before the step to the products apart.", "eV": {"r²SCAN+rVV10": 5.23, "rev-vdW-DF2": 4.89, "RPBE": 3.69}, "agreement": "The slab's 2 methods with dispersion span 0.34 eV, or 7% of r²SCAN+rVV10's value.", "zero_point_term_to_add_eV": {"r²SCAN+rVV10": -0.02}}, {"quantity": "reaction energy", "definition": "The energy of the products apart less that of the surface before the step. It's negative where the step releases energy. The surface after is the lowest of 3 relaxed forms.", "eV": {"r²SCAN+rVV10": 5.23, "rev-vdW-DF2": 4.89, "RPBE": 3.69}, "agreement": "The slab's 2 methods with dispersion agree on the sign, and span 0.34 eV, or 7% of r²SCAN+rVV10's value. RPBE, without dispersion, has the same sign as r²SCAN+rVV10.", "zero_point_term_to_add_eV": {"r²SCAN+rVV10": -0.02}}, {"quantity": "reaction energy before anything leaves", "definition": "The energy of the path's end less that of the surface before the step. The path's end may not be the adsorbed product's lowest form.", "eV": {"r²SCAN+rVV10": 0.2, "rev-vdW-DF2": 0.11, "RPBE": 0.09}, "agreement": "The slab's 2 methods with dispersion agree on the sign, and span 0.09 eV, or 45% of r²SCAN+rVV10's value. RPBE, without dispersion, has the same sign as r²SCAN+rVV10.", "zero_point_term_to_add_eV": {"r²SCAN+rVV10": 0.01}}, {"quantity": "desorption energy of what leaves", "definition": "The energy of the products apart less that of the path's end. It includes the surface's relaxation afterwards, and no barrier to it was searched for. The path's end may not be the adsorbed product's lowest form.", "eV": {"r²SCAN+rVV10": 5.03, "rev-vdW-DF2": 4.78, "RPBE": 3.6}, "agreement": "The slab's 2 methods with dispersion agree on the sign, and span 0.25 eV, or 5% of r²SCAN+rVV10's value. RPBE, without dispersion, has the same sign as r²SCAN+rVV10.", "zero_point_term_to_add_eV": {"r²SCAN+rVV10": -0.03}}], "rate_constants": {"about": "log₁₀ of rates in s⁻¹ over one saddle at one site, by harmonic transition-state theory. Each takes its method's energies, and r²SCAN+rVV10's quantum vibrations of the atoms that the zero-point terms cover, with those under 50 cm⁻¹ raised to that. The spread is that of the methods with dispersion. It isn't the whole error, since tunnelling, other paths, anharmonic motion and the other atoms' entropy are left out. None is given where a barrier is too low for the theory, or from a molecule that the method binds by under 3kT. They haven't been checked against measurements, and aren't rates of growth or etching.", "tables": [{"of": "From the surface before the step over saddle 3. The products lie above this saddle, so the whole step can be far slower.", "rates": [{"celsius": 25, "log10_per_second": {"r²SCAN+rVV10": 0.1, "rev-vdW-DF2": 2.6, "RPBE": 4.4}, "spread_in_decades": 2.5}, {"celsius": 250, "log10_per_second": {"r²SCAN+rVV10": 5.7, "rev-vdW-DF2": 7.1, "RPBE": 8.1}, "spread_in_decades": 1.4}, {"celsius": 600, "log10_per_second": {"r²SCAN+rVV10": 8.6, "rev-vdW-DF2": 9.5, "RPBE": 10.1}, "spread_in_decades": 0.9}]}, {"of": "Backwards from the path's end over saddle 3.", "rates": [{"celsius": 25, "log10_per_second": {"r²SCAN+rVV10": 3.7, "rev-vdW-DF2": 4.7, "RPBE": 6.2}, "spread_in_decades": 1.0}, {"celsius": 250, "log10_per_second": {"r²SCAN+rVV10": 7.8, "rev-vdW-DF2": 8.4, "RPBE": 9.3}, "spread_in_decades": 0.6}, {"celsius": 600, "log10_per_second": {"r²SCAN+rVV10": 10.0, "rev-vdW-DF2": 10.4, "RPBE": 10.9}, "spread_in_decades": 0.4}]}]}, "notes": ["In the surface after the step the other adsorbed F atoms are in the lowest arrangement that was relaxed for this record, so the energies to the gas include their rearranging.", "A separate search found no form of the adsorbed product that lies more than 0.05 eV below the path's end in r²SCAN+rVV10."], "states": {"about": "All of these are r²SCAN+rVV10's, unless a key names another method. An atom's number is its place in the cell, and a bonded neighbour is any atom within about 1.3 times the sum of the covalent radii, which at a saddle can be a mere contact. Energies count from the surface before the step, with any arriving gas far away. An imaginary wavenumber is from DFT's curvature along a direction that the optimiser's model gave, so its size is a lower limit. Atoms' moments are Hirshfeld's. Where a molecule has no bound empty level, its LUMO is a state of its box. A d band's centre is taken from 10 eV below the Fermi level to 5 eV above. The dipole is the whole cell's, and is positive where its positive end is on top.", "in_order": [{"state": "the surface before the step", "is": "a minimum", "energy_eV": 0.0, "lengths_Å": {"Re65–F68": 5.1, "Re61–F68": 3.46, "Re64–F68": 2.21}, "bonded_neighbours_Å": {"Re61": "F70 2.24, 9 Re at 2.62 to 2.86", "Re64": "F68 2.21, 9 Re at 2.59 to 2.93", "Re65": "F66 1.86, F67 1.91, Re55 2.38, Re54 2.38, Re50 2.93", "F68": "Re52 2.17, Re64 2.21, Re49 2.24"}, "bader_charges_e": {"Re61": 0.14, "Re64": 0.14, "Re65": 0.87, "F68": -0.69}, "work_function_eV": 5.13, "d_band_centres_from_the_fermi_level_eV": {"Re61": -0.81, "Re64": -0.84, "Re65": -1.08}, "dipole_e_Å": 0.11}, {"state": "the path's start", "is": "a minimum", "energy_eV": 0.06, "lengths_Å": {"Re65–F68": 5.06, "Re61–F68": 2.19, "Re64–F68": 2.18}, "other_bonds_since_the_reactants": "Re52–F71, Re53–F71, Re58–F69, Re60–F68 and Re62–F69 formed, and Re49–F68, Re51–F69, Re52–F68, Re52–F69, Re57–F71 and Re60–F71 parted"}, {"state": "saddle 1", "is": "a saddle", "energy_eV": 0.59, "lengths_Å": {"Re65–F68": 3.81, "Re61–F68": 3.65, "Re64–F68": 2.21}, "angles_deg": {"Re61–F68–Re65": 132, "Re64–F68–Re65": 133}, "imaginary_wavenumber_per_cm": 69, "bonded_neighbours_Å": {"Re61": "F70 2.22, 9 Re at 2.61 to 2.80", "Re64": "F68 2.21, 9 Re at 2.62 to 2.76", "Re65": "F66 1.86, F67 1.91, Re55 2.39, Re54 2.39, Re50 2.92", "F68": "Re64 2.21, Re59 2.23"}, "bader_charges_e": {"Re61": 0.16, "Re64": 0.2, "Re65": 0.86, "F68": -0.69}, "work_function_eV": 5.19, "dipole_e_Å": 0.06, "other_bonds_since_the_reactants": "Re52–F71, Re53–F71, Re58–F69, Re59–F68 and Re62–F69 formed, and Re49–F68, Re51–F69, Re52–F68, Re52–F69, Re57–F71 and Re60–F71 parted"}, {"state": "intermediate 1", "is": "a minimum", "energy_eV": 0.09, "lengths_Å": {"Re65–F68": 4.37, "Re61–F68": 4.33, "Re64–F68": 2.18}, "other_bonds_since_the_reactants": "Re52–F71, Re53–F71, Re58–F69, Re59–F68, Re62–F69 and Re63–F68 formed, and Re49–F68, Re51–F69, Re52–F68, Re52–F69, Re57–F71 and Re60–F71 parted"}, {"state": "saddle 2", "is": "a saddle", "energy_eV": 0.67, "lengths_Å": {"Re65–F68": 3.61, "Re61–F68": 4.78, "Re64–F68": 2.89}, "angles_deg": {"Re61–F68–Re65": 109, "Re64–F68–Re65": 123}, "imaginary_wavenumber_per_cm": 101, "bonded_neighbours_Å": {"Re61": "F70 2.21, 9 Re at 2.62 to 2.82", "Re64": "9 Re at 2.59 to 2.77", "Re65": "F66 1.85, F67 1.92, Re55 2.39, Re54 2.40, Re50 2.86", "F68": "Re59 1.97"}, "bader_charges_e": {"Re61": 0.15, "Re64": 0.05, "Re65": 0.88, "F68": -0.66}, "work_function_eV": 5.29, "dipole_e_Å": 0.01, "other_bonds_since_the_reactants": "Re52–F71, Re53–F71, Re58–F69, Re59–F68 and Re62–F69 formed, and Re49–F68, Re51–F69, Re52–F68, Re52–F69, Re57–F71 and Re60–F71 parted"}, {"state": "intermediate 2", "is": "a minimum", "energy_eV": 0.65, "lengths_Å": {"Re65–F68": 3.37, "Re61–F68": 5.09, "Re64–F68": 3.25}, "other_bonds_since_the_reactants": "Re52–F71, Re53–F71, Re58–F69, Re59–F68 and Re62–F69 formed, and Re49–F68, Re51–F69, Re52–F68, Re52–F69, Re57–F71 and Re60–F71 parted"}, {"state": "saddle 3", "is": "a saddle", "energy_eV": 0.76, "lengths_Å": {"Re65–F68": 2.8, "Re61–F68": 5.24, "Re64–F68": 3.52}, "angles_deg": {"Re61–F68–Re65": 112, "Re64–F68–Re65": 128}, "imaginary_wavenumber_per_cm": 126, "bonded_neighbours_Å": {"Re61": "F70 2.21, 9 Re at 2.62 to 2.83", "Re64": "9 Re at 2.59 to 2.75", "Re65": "F66 1.87, F67 1.91, Re55 2.40, Re54 2.41, Re50 2.86", "F68": "Re59 1.95"}, "bader_charges_e": {"Re61": 0.14, "Re64": 0.01, "Re65": 0.97, "F68": -0.66}, "work_function_eV": 5.63, "dipole_e_Å": -0.19, "other_bonds_since_the_reactants": "Re52–F71, Re53–F71, Re58–F69, Re59–F68 and Re62–F69 formed, and Re49–F68, Re51–F69, Re52–F68, Re52–F69, Re57–F71 and Re60–F71 parted"}, {"state": "the path's end", "is": "a minimum", "energy_eV": 0.2, "lengths_Å": {"Re65–F68": 2.0, "Re61–F68": 5.45, "Re64–F68": 3.87}, "bonded_neighbours_Å": {"Re61": "F70 2.21, 9 Re at 2.62 to 2.81", "Re64": "9 Re at 2.60 to 2.75", "Re65": "F66 1.89, F67 2.00, F68 2.00, Re55 2.41, Re54 2.42, Re59 3.00, Re50 3.03", "F68": "Re65 2.00, Re59 2.19"}, "bader_charges_e": {"Re61": 0.14, "Re64": 0.0, "Re65": 1.15, "F68": -0.68}, "moments_muB": {"cell": 0.25, "Re61": 0.0, "Re64": 0.0, "Re65": 0.24, "F68": 0.01}, "work_function_eV": 5.83, "dipole_e_Å": -0.3, "other_bonds_since_the_reactants": "Re52–F71, Re53–F71, Re58–F69, Re59–F68 and Re62–F69 formed, and Re49–F68, Re51–F69, Re52–F68, Re52–F69, Re57–F71 and Re60–F71 parted"}, {"state": "the surface after the step", "is": "a minimum", "bonded_neighbours_Å": {"Re61": "F70 2.18, 9 Re at 2.61 to 2.87", "Re64": "9 Re at 2.61 to 2.78"}, "bader_charges_e": {"Re61": 0.14, "Re64": -0.06}, "work_function_eV": 4.97, "dipole_e_Å": 0.21}, {"state": "the leaving gas", "is": "a molecule of ReF₃", "lengths_Å": {"Re65–F68": 1.81}, "bonded_neighbours_Å": {"Re65": "F66 1.81, F67 1.81, F68 1.81", "F68": "Re65 1.81"}, "bader_charges_e": {"Re65": 1.76, "F68": -0.59}, "moments_muB": {"molecule": 2.0, "Re65": 1.72}, "homo_lumo_gap_eV": {"r²SCAN+rVV10": 2.02}}]}, "structures": {"about": "Positions in Å of the reacting groups and the atoms that hold them, with the vacuum along +z. The minima and saddles are r²SCAN+rVV10's. The slab is periodic in its plane, so two bonded atoms may be printed a cell apart.", "the path's start": "Re50 -0.01 3.17 12.61; Re54 2.78 3.12 12.75; Re55 1.34 5.62 12.75; Re59 4.09 5.54 12.60; Re60 2.69 7.91 12.61; Re61 -1.33 0.83 12.64; Re64 5.55 7.89 12.60; Re65 1.83 4.23 14.63; F66 3.13 4.99 15.73; F67 0.21 3.30 15.05; F68 4.16 8.69 14.07", "saddle 1": "Re50 -0.01 3.16 12.62; Re54 2.80 3.13 12.73; Re55 1.31 5.62 12.76; Re59 4.13 5.62 12.65; Re60 2.75 7.94 12.59; Re61 -1.34 0.77 12.59; Re64 5.46 7.94 12.62; Re65 1.82 4.22 14.62; F66 3.09 4.93 15.78; F67 0.20 3.28 15.01; F68 4.32 7.09 14.32", "saddle 2": "Re50 -0.02 3.16 12.61; Re54 2.79 3.14 12.74; Re55 1.36 5.62 12.76; Re59 4.11 5.58 12.76; Re60 2.76 7.94 12.56; Re61 -1.34 0.75 12.60; Re64 5.51 7.97 12.55; Re65 1.74 4.18 14.63; F66 2.89 4.81 15.94; F67 0.10 3.24 14.96; F68 4.87 5.97 14.54", "saddle 3": "Re50 -0.01 3.16 12.63; Re54 2.78 3.08 12.72; Re55 1.32 5.63 12.73; Re59 4.16 5.62 12.76; Re60 2.75 7.92 12.56; Re61 -1.34 0.74 12.61; Re64 5.50 7.96 12.55; Re65 1.77 4.20 14.61; F66 2.46 4.59 16.30; F67 0.14 3.27 14.97; F68 4.27 5.46 14.70", "the path's end": "Re50 0.04 3.20 12.66; Re54 2.81 3.06 12.67; Re55 1.30 5.68 12.68; Re59 4.11 5.58 12.71; Re60 2.76 7.94 12.57; Re61 -1.32 0.76 12.62; Re64 5.49 7.95 12.56; Re65 2.08 4.38 14.56; F66 2.02 4.37 16.45; F67 0.37 3.39 14.83; F68 3.81 5.34 14.87"}, "notes_on_the_results": {"doubts": ["By the path's start, Re53–F71 and Re58–F69 formed too. The equation doesn't show that, and the energies include it.", "The single point of the path's end has a force of 0.12 eV/Å, where the run that made its structure had 0.02. That run had no spin, and the single point has moments."]}, "run_times": ["search for an adatom's site with the learned potential PET-MAD and D3(BJ), 2 runs (71 atoms): 791 to 798 s each on 16 vCPUs (AMD EPYC).", "r²SCAN+rVV10 relaxation, with the learned potential PET-MAD choosing the steps, 11 runs (67 to 71 atoms): 132 to 1,793 s each on 16 vCPUs (AMD EPYC, AMD EPYC 9755, Intel Xeon, Intel Xeon 6975P-C).", "r²SCAN+rVV10 single point, with a search for lower electronic states, 18 runs (67 to 71 atoms): 541 to 1,620 s each on 16 vCPUs (AMD EPYC, AMD EPYC 9755, Intel Xeon).", "r²SCAN+rVV10 relaxations of a molecule in the DFT code, from several shapes and spins (4 atoms): 2,549 s on 8 vCPUs (Intel Xeon).", "starts for a second search with the learned potential PET-MAD and D3(BJ), 2 runs (71 atoms): 441 to 526 s each on 8 vCPUs (AMD EPYC).", "searches for saddles and their ends with a learned potential, and not DFT, 9 runs (71 atoms): 27 to 102 s each on one shared H100.", "single points on a second search's paths with the learned potential PET-MAD and D3(BJ), 2 runs (71 atoms): 65 to 73 s each on 4 vCPUs (AMD EPYC).", "search for the step's paths with the learned potential PET-MAD and D3(BJ), 2 runs (71 atoms): 1,192 to 2,579 s each on 16 vCPUs (Intel Xeon).", "r²SCAN+rVV10 search for saddles and their ends in the DFT code, with the learned potential PET-MAD choosing the steps (71 atoms): 12,479 s on 16 vCPUs (Intel Xeon).", "relaxations with the learned potential PET-MAD and D3(BJ) (67 atoms): 206 s on 8 vCPUs (Intel Xeon).", "r²SCAN+rVV10 relaxation of a molecule in the DFT code, with the learned potential PET-MAD choosing the steps, 2 runs (4 atoms): 92 to 235 s each on 8 vCPUs (AMD EPYC, Intel Xeon).", "r²SCAN+rVV10 single point of a molecule in the DFT code, with a search for lower electronic states, 2 runs (4 atoms): 79 to 82 s each on 8 vCPUs (Intel Xeon).", "rev-vdW-DF2 single point of a molecule in the DFT code, with a search for lower electronic states (4 atoms): 40 s on 8 vCPUs (AMD EPYC).", "RPBE single point of a molecule in the DFT code, with a search for lower electronic states (4 atoms): 27 s on 8 vCPUs (AMD EPYC).", "rev-vdW-DF2 single point, with a search for lower electronic states, 2 runs (71 atoms): 441 to 632 s each on 16 vCPUs (AMD EPYC, AMD EPYC 9755).", "RPBE single point, with a search for lower electronic states, 2 runs (71 atoms): 560 to 900 s each on 16 vCPUs (AMD EPYC 9755, Intel Xeon).", "rev-vdW-DF2 single points on 5 structures in the DFT code, with a search for lower electronic states (71 atoms): 2,027 s on 16 vCPUs (Intel Xeon 6975P-C).", "RPBE single points on 5 structures in the DFT code, with a search for lower electronic states (71 atoms): 5,109 s on 16 vCPUs (Intel Xeon).", "r²SCAN+rVV10 force constants by finite differences in the DFT code, 6 runs (67 to 71 atoms): 1,801 to 3,811 s each on 16 vCPUs (AMD EPYC, AMD EPYC 9755, Intel Xeon).", "r²SCAN+rVV10 force constants by finite differences in the DFT code (4 atoms): 222 s on 8 vCPUs (AMD EPYC).", "relaxations with a learned potential, and not DFT (71 atoms): 1 s on one shared H100.", "r²SCAN+rVV10 rough relaxation of a proposed saddle across its mode in the DFT code, with the learned potential PET-MAD choosing the steps, 6 runs (71 atoms): 219 to 419 s each on 16 vCPUs (AMD EPYC 9755, Intel Xeon 6975P-C).", "r²SCAN+rVV10 rough relaxation of a proposed minimum in the DFT code, with the learned potential PET-MAD choosing the steps, 4 runs (71 atoms): 270 to 474 s each on 16 vCPUs (AMD EPYC 9755, Intel Xeon 6975P-C, Intel Xeon Platinum 8488C)."]}